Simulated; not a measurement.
{"formula": "K3PdHS2O6Cl2", "space_group": "Cmc2_1", "property": "relaxed structure and formation energy", "method": {"name": "r²SCAN", "program": "dft", "known_error": "On oxides and halides in our tests, it missed measured formation enthalpies by 0.07 eV per atom and volumes by 1% on average. Its competing phases and elements may have used one too. Put on one zero, their energies agreed within 0.13 meV per atom in nine of ten, but about one magnetic run in fifty ended in another state."}, "notes": ["A learned potential took the relaxation's first steps, and DFT finished it. No distortion of lower symmetry was looked for, except any that an order of spins or orbitals brings, so the crystal may be unstable against one.", "The hull is built from a list of measured and predicted phases of these elements, in the same method. Most of those were relaxed by a learned potential and then loosely by DFT, which in a few left the potential's cell as it was.", "In our tests the cohesive energies of 22 transition metals missed by 0.4 eV per atom on average, and a compound carries its elements' errors in proportion.", "A label such as K1 counts that element's sites, in the structure's order.", "Our list of phases has no other structure of this formula, so none was compared.", "In our tests on compounds of Rh, Ir, Pd, Pt or Au with oxygen or a halogen, the gap in r²SCAN was typically 30 to 50% narrower than HSE06's, which may itself be too wide."], "structure": {"cell": {"a": 15.113, "b": 10.405, "c": 7.034}, "sites": [["K", "4a", 0, 0.1226, 0], ["K", "8b", 0.2232, 0.3571, 0.1813], ["Pd", "4a", 0, 0.2495, 0.5257], ["H", "4a", 0, 0.4924, 0.7517], ["S", "8b", 0.1091, 0.3544, 0.6822], ["Cl", "8b", 0.1119, 0.1191, 0.3752], ["O", "8b", 0.0787, 0.4882, 0.7459], ["O", "8b", 0.1286, 0.2763, 0.8534], ["O", "8b", 0.1897, 0.3745, 0.5691]], "relaxed_in": "r²SCAN", "before_relaxation": {"source": "a calculated one from the Materials Project", "space_group": "Cmc2_1", "cell": {"a": 15.316, "b": 10.624, "c": 7.144}, "sites": [["K", "4a", 0, 0.1211, 0], ["K", "8b", 0.2226, 0.3589, 0.1779], ["Pd", "4a", 0, 0.248, 0.5232], ["H", "4a", 0, 0.4888, 0.7514], ["S", "8b", 0.1091, 0.3519, 0.6812], ["Cl", "8b", 0.111, 0.12, 0.374], ["O", "8b", 0.0785, 0.4838, 0.7451], ["O", "8b", 0.1284, 0.2742, 0.8504], ["O", "8b", 0.1897, 0.373, 0.5707]]}}, "values": {"formation_energy_eV_per_atom": -1.604, "energy_above_hull_meV_per_atom": 62, "cohesive_energy_eV_per_atom": 3.91, "band_gap_eV": 2.61, "gap_is_direct": true, "least_direct_gap_eV": 2.61, "density_g_per_cm3": 2.74, "volume_Å3_per_atom": 18.44, "magnetic_order": "none", "dimensions_of_bonding": 3, "is_polar": true, "nearest_neighbours_Å": {"H–O": 1.19, "S–O": 1.47, "Pd–S": 2.26, "Pd–Cl": 2.41, "K–O": 2.72}, "neighbours": {"K1": "2 O at 2.72 Å (91° apart) and 4 Cl (2 at 3.13 and 2 at 3.16 Å) [distorted KO₂Cl₄ trigonal prism]", "K2": "6 O at 2.75 to 2.95 Å and 3 Cl (1 at 3.29, 1 at 3.30 and 1 at 3.94 Å) [1 more O at 4.00 Å]", "Pd": "2 S at 2.26 Å and 2 Cl at 2.41 Å [PdS₂Cl₂ square]", "H": "2 O at 1.19 Å (174° apart)", "S": "3 O (1 at 1.47, 1 at 1.48 and 1 at 1.53 Å) and 1 Pd at 2.26 Å", "Cl": "1 Pd at 2.41 Å and 5 K (4 at 3.13 to 3.30 and 1 at 3.94 Å)", "O1": "1 H at 1.19 Å, 1 S at 1.53 Å and 1 K at 2.75 Å", "O2 and O3": "1 S at 1.47 to 1.48 Å and 3 K at 2.72 to 2.95 Å"}, "shortest_distances_of_other_pairs_Å": {"K–S": 3.36, "K–Pd": 3.59}, "lowest_mixture_of_other_formulas": [{"formula": "K3HS2O8", "space_group": "C2/c", "share_of_atoms": 0.467, "formation_energy_eV_per_atom": -1.857, "structure_is_from": "the Materials Project"}, {"formula": "K2PdCl4", "space_group": "P4/mmm", "share_of_atoms": 0.233, "formation_energy_eV_per_atom": -1.623, "structure_is_from": "the Materials Project"}, {"formula": "KHSO4", "space_group": "Pbca", "share_of_atoms": 0.233, "formation_energy_eV_per_atom": -1.667, "structure_is_from": "the Materials Project"}, {"formula": "PdS", "space_group": "P4_2/m", "share_of_atoms": 0.067, "formation_energy_eV_per_atom": -0.467, "structure_is_from": "the Materials Project"}], "energy_above_that_mixture_meV_per_atom": 62}, "measured": ["Measured: density 2.69 g/cm³ (orthorhombic, single crystal).", "Measured: density 2.757 g/cm³ (orthorhombic, single crystal, X-ray density)."], "notes_on_the_results": {"notes": ["The formation energy is relative to bcc K, fcc Pd (ferromagnetic in r²SCAN, unlike the real metal; the moments lower it by about 10 meV per atom), H₂ molecules, orthorhombic S₈, Cl₂ molecules and O₂ molecules.", "The relaxed crystal is itself among the listed phases, one from the Materials Project, and the Materials Project or the COD lists a sample in its space group.", "No moments survive from a start with parallel spins.", "The band gap is direct, at the zone-boundary point k = (1, 0, 0). The valence bands are as high at Γ, to within 0.01 eV. Here k is in the reciprocal axes of the conventional cell."]}, "run_times": {"relaxation_and_ground_state": ["The learned potential PET-MAD, first guess at the structure, which DFT may not use (30 atoms): 12 s on 4 vCPUs (AMD EPYC).", "r²SCAN single point, 2 runs (30 atoms): 16 s (24 k-points, spin-polarised) and 20 s (72 k-points) on 16 vCPUs (AMD EPYC).", "r²SCAN relaxation (30 atoms, 24 k-points, 8 steps): 19 s on 16 vCPUs (AMD EPYC).", "r²SCAN single point with band energies, 3 runs (30 atoms, 24 k-points): from 15 s (bands at 17 k-points) to 29 s (bands at 46 k-points) on 16 vCPUs (AMD EPYC), summing to 61 s.", "Together these used 32 vCPU-minutes."]}}